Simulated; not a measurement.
{"material": "amorphous Hf₅₅Al₄₅ oxide", "family": "amorphous high-κ oxides", "design": {"base": "Hf", "second": "Al", "second_percent": 45, "third": null, "third_percent": 0, "fourth": null, "fourth_percent": 0, "nitrogen": 0}, "nominal_atomic_percent": {"Al": 16.22, "Hf": 19.82, "O": 63.96}, "method": "One cell of this glass, which learned potentials quenched from the melt and DFT then relaxed. One cell's values scatter about the glass's. Springs kept the hot anions from pairing. So fast a quench leaves more disorder than a real glass has, and the composition may really crystallise or unmix. VASP then calculated the cells in r²SCAN+rVV10 at one k-point, without spin. A cell counts as relaxed if no force is over 0.15 eV/Å. A learned potential proposes how the ions follow a strain or a field, and directions in which it slides are pinned. That can leave one cell's modulus a fifth too high. The moduli are Voigt's averages, an upper bound. Neighbours are counted within 1.32 times the cation's usual distance to its three nearest anions, and their means are over the cations. The mean bond length averages each kind of bond's median. The formation energy is from the elements' crystals and molecules, whose runs had their own cutoff and k-meshes, with no correction. The electrons' responses are plain r²SCAN's. The spectrum is of independent electrons on a finer mesh, with the empty bands raised by HSE06's shift. Tauc's line is fitted where α is 30,000 to 200,000 per cm, and no gap is given where it ends well below the cells' lowest transitions. The index is at 633 nm, from ε∞ in a finite field, with that spectrum's dispersion.", "check_against_measurements": {"summary": "Against measurements on dense films and bulk glasses of oxides and oxynitrides, this method's mean error, and its root-mean-square error in a change, were: density 1% low and 5% (45 cases); Young's modulus 18% low and 21% (29 cases); index 1% high and 3% (34 cases); dielectric constant κ 3% low and 37% (76 cases); Tauc gap 13% low and 23% (31 cases, and 1 with no value). Over amorphous materials of all sorts, they were 1% high and 2% for 50 bond lengths, and 1% high and 13% for 53 coordination numbers. No formation energy or thermal conductivity was compared.", "properties": {"density": {"bar": "met", "least_change_taken_as_resolved": "12%"}, "Young's modulus": {"bar": "missed, with an error in a change of 21% (23% among films), against a bar of 11% and 64% for predicting no change", "least_change_taken_as_resolved": "26%"}, "refractive index": {"bar": "missed, with an error in a change of 4.1% among films, against a bar of 3.5% and 19% for predicting no change", "least_change_taken_as_resolved": "7%"}, "dielectric constant κ": {"bar": "missed, with an error in a change of 37% (45% among films), against a bar of 15% and 90% for predicting no change", "least_change_taken_as_resolved": "57%"}, "Tauc gap": {"bar": "missed, with an error in a change of 23%, against a bar of 9% and 39% for predicting no change", "least_change_taken_as_resolved": "26%"}, "mean bond length": {"bar": "missed, with an error in a change of 2.7% among films, against a bar of 2% and 22% for predicting no change", "least_change_taken_as_resolved": "4%"}, "mean coordination number": {"bar": "missed, with an error in a change of 13% (15% among films), against a bar of 10% and 69% for predicting no change", "least_change_taken_as_resolved": "17%"}}}, "atoms_in_the_cell": {"Al": 16, "Hf": 20, "O": 64}, "density_g_per_cm3": 7.082, "youngs_modulus_gpa": 167.965, "mean_coordination": 5.694, "mean_bond_length_angstrom": 2.0, "formation_energy_ev_per_atom": -3.499, "bulk_modulus_gpa": 130.53, "shear_modulus_gpa": 65.329, "failures": [], "structure_from_the_learned_potential": {"cubic_cell_side_angstrom": 10.578, "positions_angstrom": {"Al": [[1.22, 7.037, 6.011], [9.927, 9.695, 5.503], [9.945, 2.823, 9.268], [2.646, 7.689, 8.584], [7.369, 8.813, 6.932], [10.395, 2.009, 6.545], [7.783, 3.315, 4.471], [5.515, 8.268, 3.077], [6.839, 6.112, 5.0], [6.519, 0.725, 2.336], [2.474, 2.041, 5.874], [9.189, 10.193, 8.335], [9.421, 5.024, 6.939], [8.683, 5.525, 10.296], [9.996, 7.48, 8.608], [1.285, 1.705, 0.915]], "Hf": [[6.448, 5.555, 1.937], [4.094, 10.563, 4.412], [5.621, 0.481, 8.146], [2.847, 6.061, 2.975], [3.701, 3.0, 2.28], [7.202, 0.662, 5.262], [2.807, 2.681, 8.933], [8.845, 0.433, 0.594], [4.786, 3.682, 5.383], [3.489, 5.394, 9.928], [6.521, 3.199, 10.293], [4.409, 7.345, 6.262], [0.92, 9.149, 3.201], [6.348, 8.989, 10.38], [1.072, 8.552, 0.204], [10.452, 2.077, 3.53], [8.623, 7.896, 1.816], [9.854, 5.605, 3.754], [1.967, 10.316, 7.725], [3.669, 10.484, 0.914]], "O": [[4.931, 9.021, 1.504], [9.376, 1.147, 9.305], [7.456, 1.716, 3.474], [2.133, 6.943, 10.152], [2.7, 10.087, 3.066], [7.508, 9.803, 1.674], [1.031, 7.218, 7.773], [4.727, 1.109, 2.254], [3.019, 8.658, 7.089], [9.744, 7.188, 10.476], [7.618, 0.077, 7.346], [0.178, 9.313, 9.067], [0.714, 8.579, 5.238], [9.864, 3.395, 7.561], [10.154, 1.577, 1.545], [4.549, 3.694, 9.587], [5.559, 3.699, 1.544], [6.065, 8.929, 8.339], [1.594, 10.473, 0.86], [6.904, 7.384, 0.797], [8.22, 9.475, 5.282], [10.369, 0.082, 4.015], [6.868, 5.193, 10.44], [6.704, 4.661, 3.773], [9.272, 3.685, 3.502], [3.743, 2.063, 4.434], [3.065, 4.813, 1.304], [7.225, 1.588, 0.841], [3.769, 4.409, 3.75], [8.806, 3.74, 10.189], [2.696, 9.257, 9.561], [1.827, 7.75, 2.064], [2.561, 0.255, 5.814], [8.183, 9.594, 9.813], [7.036, 7.257, 3.438], [0.927, 2.545, 5.203], [5.359, 0.251, 6.115], [2.724, 6.581, 5.201], [10.556, 5.802, 5.761], [10.354, 0.144, 6.899], [6.066, 10.167, 3.73], [1.017, 5.279, 3.172], [1.688, 2.403, 2.532], [4.44, 8.458, 4.523], [3.108, 1.92, 0.42], [6.485, 2.707, 5.605], [8.639, 5.773, 1.8], [5.259, 5.562, 5.754], [3.533, 3.15, 6.813], [8.983, 1.965, 5.4], [9.852, 7.613, 3.382], [4.783, 6.641, 2.461], [9.138, 5.885, 8.458], [6.518, 7.523, 6.128], [3.582, 0.816, 8.305], [8.994, 8.464, 7.528], [10.097, 9.323, 1.495], [4.05, 6.639, 8.306], [1.438, 1.81, 7.52], [2.163, 4.545, 8.892], [0.949, 2.541, 9.979], [5.232, 0.095, 10.175], [6.45, 2.158, 8.628], [8.214, 5.07, 5.607]]}}, "structure_relaxed_by_dft": {"cubic_cell_side_angstrom": 10.562, "positions_angstrom": {"Al": [[1.23, 7.022, 6.02], [9.907, 9.659, 5.51], [9.922, 2.823, 9.262], [2.662, 7.682, 8.59], [7.367, 8.798, 6.913], [10.375, 2.008, 6.532], [7.771, 3.314, 4.461], [5.508, 8.264, 3.071], [6.826, 6.098, 4.987], [6.509, 0.728, 2.317], [2.465, 2.035, 5.863], [9.181, 10.177, 8.323], [9.403, 5.014, 6.935], [8.664, 5.527, 10.301], [9.991, 7.471, 8.598], [1.278, 1.707, 0.918]], "Hf": [[6.428, 5.544, 1.924], [4.087, 10.558, 4.382], [5.612, 0.483, 8.124], [2.843, 6.057, 2.989], [3.684, 2.996, 2.282], [7.196, 0.66, 5.241], [2.791, 2.685, 8.916], [8.836, 0.422, 0.59], [4.769, 3.676, 5.387], [3.508, 5.388, 9.926], [6.511, 3.193, 10.269], [4.424, 7.348, 6.267], [0.906, 9.14, 3.205], [6.331, 8.969, 10.356], [1.061, 8.53, 0.213], [10.418, 2.074, 3.523], [8.6, 7.888, 1.823], [9.838, 5.597, 3.766], [1.961, 10.298, 7.705], [3.648, 10.466, 0.892]], "O": [[4.923, 9.007, 1.492], [9.37, 1.141, 9.296], [7.469, 1.707, 3.452], [2.159, 6.938, 10.159], [2.694, 10.069, 3.048], [7.487, 9.783, 1.655], [1.046, 7.207, 7.781], [4.718, 1.102, 2.259], [3.021, 8.647, 7.087], [9.747, 7.182, 10.464], [7.613, 0.075, 7.335], [0.182, 9.304, 9.053], [0.716, 8.557, 5.239], [9.846, 3.39, 7.555], [10.13, 1.582, 1.542], [4.535, 3.667, 9.581], [5.554, 3.682, 1.536], [6.054, 8.91, 8.306], [1.569, 10.462, 0.857], [6.892, 7.366, 0.791], [8.202, 9.45, 5.262], [10.347, 0.081, 4.026], [6.84, 5.193, 10.408], [6.693, 4.658, 3.762], [9.254, 3.689, 3.49], [3.732, 2.07, 4.429], [3.062, 4.81, 1.315], [7.206, 1.574, 0.824], [3.778, 4.407, 3.746], [8.782, 3.738, 10.185], [2.707, 9.249, 9.567], [1.82, 7.737, 2.079], [2.562, 0.249, 5.795], [8.172, 9.566, 9.79], [7.026, 7.245, 3.428], [0.922, 2.54, 5.188], [5.351, 0.252, 6.093], [2.728, 6.571, 5.202], [10.545, 5.792, 5.766], [10.334, 0.146, 6.886], [6.065, 10.146, 3.707], [1.019, 5.271, 3.182], [1.684, 2.394, 2.533], [4.434, 8.452, 4.52], [3.098, 1.908, 0.424], [6.468, 2.695, 5.577], [8.621, 5.763, 1.78], [5.242, 5.56, 5.74], [3.517, 3.137, 6.814], [8.964, 1.974, 5.388], [9.836, 7.594, 3.379], [4.778, 6.637, 2.453], [9.117, 5.88, 8.453], [6.522, 7.508, 6.109], [3.572, 0.819, 8.291], [8.999, 8.452, 7.498], [10.071, 9.313, 1.5], [4.071, 6.638, 8.309], [1.428, 1.805, 7.506], [2.171, 4.561, 8.88], [0.943, 2.551, 9.97], [5.227, 0.094, 10.149], [6.455, 2.159, 8.597], [8.203, 5.056, 5.598]]}}, "run_times": ["melt and quench on the learned potential PET-MAD-S 1.6, 4 runs (97 to 100 atoms): 4,028 to 4,944 s each on 4 vCPUs (AMD EPYC, Intel Xeon).", "r²SCAN+rVV10 relaxation in VASP, 6 runs (97 to 100 atoms): 232 to 399 s each on 16 vCPUs (AMD EPYC, Intel Xeon).", "r²SCAN response to a field in VASP, 4 runs (97 to 100 atoms): 766 to 1,595 s each on 16 vCPUs (AMD EPYC, Intel Xeon).", "r²SCAN+rVV10 force constants in VASP, 4 runs (97 to 100 atoms): 550 to 874 s each on 16 vCPUs (AMD EPYC, Intel Xeon).", "r²SCAN+rVV10 elastic constants in VASP, 6 runs (97 to 100 atoms): 650 to 1,843 s each on 16 vCPUs (AMD EPYC, Intel Xeon).", "HSE06 levels in VASP, 4 runs (97 to 100 atoms): 132 to 432 s each on 16 vCPUs (AMD EPYC, Intel Xeon).", "r²SCAN optical spectrum in VASP, 4 runs (97 to 100 atoms): 400 to 809 s each on 16 vCPUs (AMD EPYC, Intel Xeon).", "melt and quench on the learned potential PET-MAD-S 1.6 (with VASP's single points, to correct its pressure), 2 runs (97 to 100 atoms): 3,298 to 6,639 s each on 4 vCPUs (AMD EPYC, Intel Xeon)."]}